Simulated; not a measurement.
{"formula": "La2NiGa10", "space_group": "I4/mmm", "property": "optical response and colour of a metal", "method": {"name": "r²SCAN", "program": "dft", "known_error": "In our tests on 21 metals, its reflectance near 633 nm missed the measured one by 4 percentage points in the median, but by 19 to 28 in copper, TiN and AuAl₂, and in an earlier test by 38 in VN."}, "notes": ["The spectrum is that of independent particles, without local fields or spin–orbit coupling. The free electrons' damping isn't calculated, but taken as 0.1 eV. The transitions between bands are smeared by 0.1 eV, and their lifetimes, which would smooth peaks and dips, are left out.", "A reflectance is a flat surface's at normal incidence, and the colour is that of its mirror reflection in daylight. They and ε are means over polarisations. The film is free-standing and has that mean ε, and the sunlight is AM1.5G. The sphere is far smaller than the wavelength, and a value for a range is a mean over photon energy. The dip is the lowest clear local minimum from 390 to 750 nm, and its place is only rough.", "r²SCAN misplaces the f levels of La, so the transitions from or to them are unreliable.", "The lowest plasmon is taken as the first energy at which ε₁ rises through zero with an ε₂ under 2, or under 5 if that zero is sharp. The strongest peak of energy loss can lie far higher. Over 8 eV ε₁ often grazes zero, so the plasmon can be many eV wide, and another zero could have counted. Its energy hasn't been tested against measurement."], "structure": {"cell": {"a": 4.342, "c": 26.095}, "sites": [["La", "4e", 0, 0, 0.1428], ["Ni", "2a", 0, 0, 0], ["Ga", "4d", 0, 0.5, 0.25], ["Ga", "4e", 0, 0, 0.3036], ["Ga", "4e", 0, 0, 0.397], ["Ga", "8g", 0, 0.5, 0.0484]], "relaxed_in": "r²SCAN", "starting_structure": "a calculated one from the Materials Project"}, "values": {"unscreened_plasma_energy_of_free_electrons_eV": 3.45, "least_unscreened_plasma_energy_over_polarisations_eV": 2.05, "polarisation_of_plasmon_and_onset": "across c", "lowest_plasmon_eV": 14.32, "interband_onset_eV": null, "reflectance_percent": {"450 nm": 59, "550 nm": 62, "633 nm": 63, "650 nm": 63}, "permittivity_at_633_nm": {"ε1": -2.7, "ε2": 33}, "dip_in_reflectance": {"wavelength_nm": 440, "reflectance_percent": 58}, "interband_ε2": {"0.5 eV": 100, "0.75 eV": 55, "1 eV": 30, "1.25 eV": 30, "1.5 eV": 33, "2 eV": 32, "3 eV": 20, "5 eV": 7.4}, "plasmonic_quality_−ε1/ε2_at_633_nm": 0.08, "colour_CIELAB": {"L*": 83, "a*": -1, "b*": 3, "C*": 3}, "sunlight_absorbed_by_an_opaque_piece_percent": 37, "daylight_through_a_10_nm_film_percent": 15, "width_of_hyperbolic_range_eV": 0.0, "absorption_of_a_small_sphere_in_water_um2_per_um3": {"400 to 700 nm": 11, "700 to 1350 nm": 3.9}, "mean_interband_ε2_from_800_to_2500_nm": 44}, "ground_state": {"method": "r²SCAN", "program": "dft", "energy_above_hull_meV_per_atom": 0, "magnetic_order": "none"}, "notes_on_the_results": {"notes": ["The free electrons' plasma energy is 3.45 eV (4.0 across c and 2.0 along c). The plasmon is given for light polarised across c, where the crystal conducts best. That polarisation's ε₁ first rises through zero at 1.42 eV, but with an ε₂ of 31 that is too damped to count as a plasmon. The lowest zero that is sharp, or has little loss, is the plasmon at 14.32 eV.", "Up to 8 eV, the mean ε₂ of the transitions between bands has a local peak of 36 at 1.8 eV. For light polarised across c, the ε₂ of the transitions between bands is already over 1 at 0.3 eV, the lowest energy that is looked at, so no onset is given. A clear window, in which it stays under 1 just above the plasmon, is looked for only where the plasmon lies under 5 eV.", "The absorption of a small sphere of it in water has no strong, clear peak between 0.5 and 5 eV, but rises to 67 μm² per μm³ by 5 eV. The sphere's plasmon needs ε₁ near −3.5 and a small ε₂.", "From 0.3 eV, the lowest energy that is looked at, to 1.42 eV, ε₁ is negative for one polarisation and positive for another, and that is the widest of several such stretches. But to count as hyperbolic it has to be larger in size than ε₂ in both, and no such range is 0.05 eV wide. Within that stretch it comes nearest at 1.01 eV, where ε is −22 + 33i across c and 18 + 26i along c."]}, "run_times": {"this_property": ["r²SCAN single point with independent-particle optics (13 atoms, 256 k-points, 101 empty bands): 41 min on 4 vCPUs (AMD EPYC)."]}}